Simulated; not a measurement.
{"formula": "GdHIF", "space_group": "R-3m", "property": "orbital make-up of the electronic states", "method": {"name": "r²SCAN+rVV10, with Löwdin's projections of the states", "program": "our DFT code", "known_error": "In our tests on 61 crystals, our DFT code and VASP agreed within 0.05 eV on a centre and 1 point on a share nine times in ten, but another choice of orbitals often changes a share by 10 to 60% of itself, and typically moves a centre by 0.1 eV, or by 0.3 for an early metal's d and 0.7 for a metal's p."}, "notes": ["Our DFT code projects the states on free atoms' orbitals, made orthogonal by Löwdin's method, and our own script averages over energy, so counts and shares are approximate.", "A shell's centre is the mean energy of the middle 80% of its filled states, over all its element's atoms, and its marks are the means around their 10% and 90% points. Its count includes its share of the bonds, so a formally empty shell has one too.", "What a shell has below the lowest energy that is counted, as in the 2s bands of N, O and F, is left out, so its count can be short.", "r²SCAN puts Gd's filled 4f states about 3 eV too high, and its empty ones too low.", "Energies are from the valence-band top, and states are counted down to −12 eV. A shell may have gaps between its marks, so its centre is a mean and needn't be a level. Weight in a distant band can pull a mark far out, and the centre too.", "The shares of the highest filled and the lowest empty state are means over any states that are degenerate with them. Those within 0.3 eV can differ, since a flatter band nearby can outweigh that state.", "The rest of the states lies in shells that aren't named, such as most elements' outer s, or in no orbital, as between the atoms. Most metals' empty p shells aren't projected on, so their neighbours' counts and shares take in part of that weight.", "The d shell of Gd is wide enough to take in part of the neighbours' states, so its weight in the filled states can be too high.", "These states are calculated without spin–orbit coupling, which would split Gd 4f and I 5p.", "The remaining notes are on the crystal's structure and ground state.", "The gap of a halide in r²SCAN+rVV10 is typically 25 to 35% too narrow, by our tests.", "With spin–orbit coupling a gap in r²SCAN+rVV10 is usually too narrow, so it needn't be nearer the real one than the gap without.", "r²SCAN+rVV10 can choose the wrong magnetic order, or give one to a crystal that really has none."], "caution": "The crystal's structure or ground state is in some doubt; see the notes after the results.", "values": {"filled_shells": {"Gd 5d": {"electrons_per_atom": 1.6, "centre_eV": -3.12, "lower_mark_eV": -7.8, "upper_mark_eV": -0.8}, "Gd 4f": {"electrons_per_atom": 7.1, "centre_eV": -4.28, "lower_mark_eV": -4.4, "upper_mark_eV": -4.2}, "H 1s": {"electrons_per_atom": 1.2, "centre_eV": -2.27, "lower_mark_eV": -4.6, "upper_mark_eV": -1.0}, "I 5p": {"electrons_per_atom": 5.2, "centre_eV": -1.59, "lower_mark_eV": -3.2, "upper_mark_eV": -0.5}, "F 2p": {"electrons_per_atom": 5.5, "centre_eV": -5.8, "lower_mark_eV": -6.6, "upper_mark_eV": -4.3}}, "shares_within_0.3_eV_of_the_valence_band_top_percent": {"I 5p": 84, "Gd 5d": 12, "Gd 4f": 1, "H 1s": 1, "the rest": 1}, "shares_within_0.3_eV_of_the_conduction_band_bottom_percent": {"Gd 4f": 97, "Gd 5d": 1, "the rest": 1}, "shares_of_the_highest_filled_state_percent": {"I 5p": 84, "Gd 5d": 12, "Gd 4f": 2, "F 2p": 1, "the rest": 1}, "shares_of_the_lowest_empty_state_percent": {"Gd 4f": 93, "Gd 5d": 5, "the rest": 2}}, "structure": {"cell": {"a": 3.923, "c": 34.076}, "sites": [["Gd", "6c", 0, 0, 0.1165], ["H", "6c", 0, 0, 0.4509], ["I", "6c", 0, 0, 0.2815], ["F", "6c", 0, 0, 0.1854]], "relaxed_in": "r²SCAN+rVV10", "starting_structure": "a calculated one, made by putting other elements into a structure from the Materials Project or the Crystallography Open Database and relaxing it with the learned potential PET-OMat"}, "ground_state": {"method": "r²SCAN+rVV10", "program": "our DFT code", "energy_above_hull_meV_per_atom": 41, "magnetic_order": "antiferromagnetic"}, "notes_on_the_results": {"notes": ["The remaining notes are on the crystal's structure and ground state.", "The ground state's band edges weren't searched for again with spin–orbit coupling, so its gap with that may be too wide."]}, "run_times": {"this_property": ["Our DFT code, r²SCAN+rVV10 single point with density of states (32 atoms, 48 k-points, 315-point k-mesh for the density of states, spin-polarised): 1.9 min on 16 vCPUs (AMD EPYC)."]}}